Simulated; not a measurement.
{"formula": "Cs9GaO4", "space_group": "I4/mcm", "property": "Bader charges", "method": {"name": "r²SCAN+rVV10, with Bader's analysis of the density", "program": "our DFT code", "known_error": "In our tests on over 100 crystals, our DFT code's and VASP's mean charges of an element differed by 0.01 e in the median, and by about 0.3 e at most, in perchlorates, where our DFT code's match a calculation with all the electrons."}, "notes": ["Sites are numbered by element in the order of the structure's list, and are given only where an element's atoms differ by 0.05 e or more.", "A Bader charge is not an oxidation state: in a salt it's usually smaller, and in an alloy it also counts how the atoms share the space.", "Our own script averages the atoms' charges, and gives any maximum of the density on a bond between two like atoms of a non-metal or metalloid to those atoms.", "Electrons between the atoms, as in an electride, count as an atom's unless the density has a maximum there."], "caution": "The crystal's structure or ground state is in some doubt; see the notes after the results.", "structure": {"cell": {"a": 15.522, "c": 12.387}, "sites": [["Cs", "4c", 0, 0, 0], ["Cs", "8h", 0.0805, 0.5805, 0], ["Cs", "8h", 0.3371, 0.8371, 0], ["Cs", "16j", 0.2756, 0, 0.25], ["Ga", "4b", 0, 0.5, 0.25], ["O", "16l", 0.0689, 0.5689, 0.3406]], "relaxed_in": "r²SCAN+rVV10", "starting_structure": "a calculated one from the Open Quantum Materials Database"}, "values": {"mean_charges_e": {"Cs": 0.43, "Ga": 1.77, "O": -1.42}, "charges_of_unlike_sites_e": {"Cs1": -0.69, "Cs2": 0.68, "Cs3": 0.48, "Cs4": 0.57}, "mean_basin_volumes_Å3": {"Cs": 73.9, "Ga": 9.3, "O": 18.0}}, "ground_state": {"method": "r²SCAN+rVV10", "program": "our DFT code", "energy_above_hull_meV_per_atom": 0, "magnetic_order": "ferromagnetic", "kind_of_order_is_decided_in_this_method": false}, "notes_on_the_results": {"notes": ["The remaining notes are on the crystal's structure and ground state.", "The magnetic order is undecided, since no order with opposed spins was tried. DFT often gives a metal weak moments that the real one lacks, so this one's may not be real."]}, "run_times": {"this_property": ["Our DFT code, r²SCAN+rVV10 single point with Bader charges (28 atoms, 4×4×4 k-mesh, spin-polarised): 2.1 min on 16 vCPUs (AMD EPYC)."]}}